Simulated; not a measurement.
{"fragment": "AlH2Cp", "formula": "AlC5H7", "abbreviations": {"Cp": "cyclopentadienyl, C5H5"}, "face": "γ-TiAl(110)", "about": "Part of a network of reactions for the thermal atomic layer deposition of TiAl on itself. The slab was cut from the crystal at rev-vdW-DF2's lattice (a = 2.808, c = 4.064 Å), and is 8.4 Å thick, with its lowest 57% of atoms held and Al outermost. Its indices are those of the usual four-atom cell, whose a is √2 times that one. In rev-vdW-DF2 it had the lowest surface energy, by only 1 to 3%, of 8 endings of 5 low-index faces that aren't polar, each in its smallest cell, at chemical potentials midway between those of the film's equilibria with its two neighbouring solids. In rev-vdW-DF2's tests of this slab with Cl, CO and an adatom, a finer k-mesh than the energies' moved an energy of adsorption by up to 0.02 eV (1.3%), a wider cell (where the site was the same) by 0.02 eV (1.4%), and more held layers by 0.09 eV (6.0%), where the percentages are of those energies' mean size. The film is taken to be this form of the crystal, though it may grow in another, or be amorphous. The clean slab has no moment in rev-vdW-DF2, but r²SCAN+rVV10 has a magnetic state that is 5 meV an atom lower, which isn't used.", "method": "Plane-wave PAW DFT. rev-vdW-DF2 made the structures and vibrations, from starts that learned potentials proposed, and r²SCAN+rVV10, optB88-vdW and RPBE are single points on those structures. optB88-vdW is close kin to rev-vdW-DF2, so their agreement shows little, and RPBE has no dispersion, so it binds large fragments too weakly. A star marks what is adsorbed. Each fragment is alone in its cell on a clean face, where a film that grows is crowded and rough. Energies are electronic, with no zero-point energy unless they say so. The slab is Al48Ti36, with its lowest 48 atoms held, in a cell of 1.37 nm² by 25 Å, with a dipole correction. Its k-mesh is 2×2 shifted for structures and 3×3 for energies, which are extrapolated from a Gaussian smearing of 0.2 eV. Each energy had a search for lower electronic states. rev-vdW-DF2's also tested for a magnet, and the other methods have spin only where it found one. Free molecules and solids were relaxed in rev-vdW-DF2 too, in cells and meshes of their own, and each method has one cutoff for them and the slab. Atoms count as bonded within 1.22 times the sum of their covalent radii plus 0.1 Å, and hollows of different stacking aren't told apart. Wavenumbers are with the slab held still, so by the reduced mass the stretch of a bond to one of its atoms is too low, by up to about half where that atom is much the lighter.", "search": "The learned potential PET-MAD relaxed 112 starts, which were made by docking it at random sites. It then tried 96 changes to the lowest. Another learned potential relaxed 144 more starts. DFT relaxed 6 of the proposed structures.", "known_errors": ["Against 9 binding energies of H, O and small molecules on Ru, Rh and Ir, derived from measurements, the mean absolute error was 0.33 eV (29% of the mean size) in rev-vdW-DF2, 0.49 (43%) in r²SCAN+rVV10, 0.33 (29%) in optB88-vdW and 0.29 (25%) in RPBE. In rev-vdW-DF2, all of them were too strong. RPBE's error is mostly that of NH₃ and two alkanes, which it binds too weakly or not at all. In rev-vdW-DF2, 7 differences between them of over 0.2 eV (0.61 on average) were 25% off, and 100% had the right sign. So rev-vdW-DF2 missed our pass mark (0.2 eV and 25%, with differences under 50% off and 85% right in sign). Trends between faces are barely tested. No measured case had a halogen, a precursor or a large ligand, or was on Mo or a compound.", "In all 26 whole reactions that were checked against tabulated enthalpies (of metal halides, carbonyls and RuO₄), all four methods put the way from the gaseous precursor to the film too far uphill, by a mean 1.6 to 1.9 eV a molecule (47% to 57% of the mean size). Their spread doesn't show this error, and how it's shared among the steps is unknown.", "A random 75 early fragments were searched again, about three times as hard and from another seed. In rev-vdW-DF2 that found a state over 0.1 eV lower (3% of a mean formation energy) in 6 of them, by at most 0.8 eV. The larger ones among them had had about 50 to 65 starts on PET-MAD, where later ones have 112."], "first_starts_that_became_something_else_on_PET-MAD": {"AlH(Cp)* + H*": 34, "Al(Cp)* + 2 H*": 6, "AlH2(cyclo[CCHCHCHCH])* + H*": 3, "AlH(CpH)*": 2, "others": 1}, "adsorption_energy_eV": {"reaction": "AlH2Cp(g) → AlH2(Cp)*", "rev-vdW-DF2": -2.26, "r²SCAN+rVV10": -2.47, "optB88-vdW": -2.19, "RPBE": -1.33, "range": "1.14 eV, 55% of their mean size (0.28 eV without RPBE)", "signs": "agree"}, "formation_energy_eV": {"reaction": "Al(solid) + 5 CH4(g) → AlH2(Cp)* + 6.5 H2(g)", "rev-vdW-DF2": 4.33, "r²SCAN+rVV10": 4.94, "optB88-vdW": 4.22, "RPBE": 5.83, "range": "1.61 eV, 33% of their mean size (0.72 eV without RPBE)", "signs": "agree"}, "desorption": {"about": "Whole, by detailed balance with an ideal gas, assuming that every collision sticks with no barrier, on 15 sites a nm². It may react sooner. The adsorbate's atoms vibrate harmonically on a rigid slab, with imaginary modes and those under 50 cm⁻¹ raised to that, which understates the entropy of what is loosely bound.", "°C": [200, 300, 400], "rev-vdW-DF2_zero_point_change_on_adsorbing_eV": 0.05, "free_energy_of_adsorption_at_10_Pa_eV": {"rev-vdW-DF2": [-0.89, -0.62, -0.34], "r²SCAN+rVV10": [-1.1, -0.83, -0.56], "optB88-vdW": [-0.82, -0.55, -0.28], "RPBE": [0.04, 0.31, 0.58]}, "log10_rate_constant_per_s": {"rev-vdW-DF2": [-5.5, -1.5, 1.3], "r²SCAN+rVV10": [-7.8, -3.4, -0.3], "optB88-vdW": [-4.8, -0.9, 1.8], "RPBE": [4.3, 6.6, 8.2], "range": [12.1, 10.0, 8.5], "range_without_RPBE": [3.0, 2.5, 2.1]}}, "in_rev-vdW-DF2": {"bonded": "Al to 4 Al and 1 Ti; H to 1 Al and 2 Ti; H to 1 Al", "bonds_to_the_slab_Å": {"Al1–Ti(s)": [2.6], "Al1–Al(s)": [2.76, 2.8, 2.99, 2.99], "H12–Ti(s)": [1.84, 1.87], "H12–Al(s)": [1.85], "H13–Al(s)": [1.76]}, "own_bonds_Å": {"Al1–C2": 2.48, "C2–C4": 1.4, "C4–C6": 1.43, "C6–C8": 1.4, "Al1–C10": 2.09, "C2–C10": 1.46, "C8–C10": 1.44, "Al1–H13": 1.82}, "bader_charge_e": -1.33, "bader_charges_e": {"Al1": 1.04, "C2": -0.15, "C4": -0.08, "C6": -0.14, "C8": -0.1, "C10": -0.48}, "work_function_eV": {"clean": 4.29, "with_it": 3.98}, "d_band_centre_of_the_bonded_atoms_when_clean_eV": 1.13, "largest_move_of_a_slab_atom_Å": 0.39, "wavenumbers_cm-1": "39 50 70 112 125 164 190 219 412 577 587 612 676 733 751 762 820 821 852 879 975 992 1032 1049 1055 1103 1222 1238 1315 1327 1332 1360 1403 1447 3084 3110 3120 3129 3135", "poses_and_their_eV_above_it_on_the_structures_mesh": [["Al to 4 Al and 1 Ti; H to 1 Al and 2 Ti; H to 1 Al", 0.0], ["Al to 4 Al and 1 Ti; H to 1 Al (×2)", 0.12], ["Al to 2 Al and 2 Ti; H to 1 Al and 1 Ti; H to 1 Al", 0.23]], "structure_Å": "Al1 0.00 0.00 1.33; C2 -1.34 -0.67 3.31; H3 -0.97 -1.66 3.59; C4 -2.65 -0.34 2.98; H5 -3.48 -1.03 2.90; C6 -2.72 1.07 2.75; H7 -3.62 1.63 2.51; C8 -1.44 1.61 2.95; H9 -1.16 2.66 2.87; C10 -0.54 0.54 3.28; H11 0.42 0.67 3.78; H12 0.34 -1.37 -0.19; H13 1.32 -1.16 1.81; Ti(s) -0.17 0.04 -1.26; Al(s) 1.95 1.47 -0.03; Al(s) -2.28 1.43 0.03; Al(s) 2.14 -1.38 0.27; Al(s) -2.32 -1.36 0.01; Ti(s) -0.12 -2.75 -1.34"}, "doubts": ["Some of these results are doubtful; see the notes after them."], "notes_on_the_results": {"doubts": ["It is 0.12 eV higher in rev-vdW-DF2 in the lowest pose found with no bond past the usual limit.", "In DFT 2 of its 6 starts didn't stay whole, and the lowest of those became AlH(Cp)* + H*, so this minimum may be a high and short-lived one, whose energy is no guide to how strongly the face binds it."]}, "run_times": ["a search for a fragment's poses with the learned potential PET-MAD (97 atoms): 1,118 s on 16 vCPUs (Intel Xeon).", "relaxations with a learned potential, and not DFT (97 atoms): 34 s on one shared H100.", "rev-vdW-DF2 relaxation of a slab, 7 runs (84 to 97 atoms): 24 to 1,255 s each on 16 vCPUs (AMD EPYC, Intel Xeon).", "rev-vdW-DF2 single point on a slab, with a search for lower electronic states, 3 runs (84 to 97 atoms): 22 to 739 s each on 16 vCPUs (AMD EPYC, Intel Xeon).", "r²SCAN+rVV10 single point on a slab, with a search for lower electronic states, 2 runs (84 to 97 atoms): 85 to 224 s each on 16 vCPUs (AMD EPYC, Intel Xeon).", "optB88-vdW single point on a slab, with a search for lower electronic states, 2 runs (84 to 97 atoms): 35 to 81 s each on 16 vCPUs (AMD EPYC, Intel Xeon).", "RPBE single point on a slab, with a search for lower electronic states, 2 runs (84 to 97 atoms): 26 to 92 s each on 16 vCPUs (AMD EPYC, Intel Xeon).", "rev-vdW-DF2 force constants of an adsorbate by finite differences in the DFT code, 3 runs (97 atoms): 292 to 786 s each on 16 vCPUs (AMD EPYC, Intel Xeon)."]}